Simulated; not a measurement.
{"material": "amorphous Hf₅₂Y₄₈ oxide", "nominal_atomic_percent": {"Hf": 18.84, "O": 63.77, "Y": 17.39}, "how_its_cells_were_made": "The learned potential PET-MAD-S 1.6 cooled 6 melts of about 101 atoms (starting temperature 4200 to 4500 K) at 92 to 290 K/ps, with its pressure corrected to DFT's, to 45% of their starting temperature, and then to 300 K in a few ps. VASP, in r²SCAN+rVV10 without spin, then relaxed each glass's atoms and volume at 0 K. Springs kept the hot anions from pairing. So fast a quench leaves more disorder than a real glass has, and the composition may really crystallise or unmix.", "cell": "Number 6 of 6. One cell's values scatter about the glass's.", "atoms_in_the_cell": {"Hf": 19, "O": 65, "Y": 18}, "structure": {"method": "A learned potential's quench, last relaxed in r²SCAN+rVV10 by our DFT code.", "cubic_cell_side_angstrom": 11.141, "positions_angstrom": {"Hf": [[4.23, 7.86, 10.73], [4.87, 9.77, 4.64], [2.98, 10.05, 1.85], [0.51, 9.16, 6.67], [2.95, 0.67, 6.64], [9.49, 6.72, 5.48], [7.6, 2.49, 1.45], [6.1, 6.6, 5.93], [11.09, 7.98, 3.07], [8.93, 0.27, 10.75], [9.03, 2.14, 4.22], [2.15, 3.22, 9.29], [9.58, 8.32, 10.68], [4.73, 5.39, 8.67], [3.74, 3.9, 5.86], [6.46, 4.33, 3.81], [5.71, 10.66, 11.04], [7.7, 5.7, 10.14], [8.86, 0.69, 7.61]], "O": [[8.3, 7.56, 9.24], [3.31, 6.62, 0.84], [4.98, 3.03, 4.48], [7.86, 10.71, 9.1], [9.62, 2.13, 6.29], [11.02, 2.7, 3.91], [6.6, 4.4, 9.0], [11.11, 7.36, 9.88], [1.17, 2.06, 10.61], [2.08, 4.87, 5.05], [4.13, 3.82, 10.06], [1.04, 9.63, 2.66], [1.21, 4.83, 10.13], [0.48, 3.53, 8.17], [3.36, 6.95, 9.11], [2.16, 1.36, 8.31], [4.48, 2.15, 7.09], [7.67, 5.55, 5.16], [4.67, 0.15, 1.53], [9.28, 4.85, 9.15], [7.46, 1.37, 3.11], [5.71, 7.11, 7.83], [10.01, 10.29, 7.08], [6.92, 1.29, 11.03], [4.48, 10.39, 6.68], [10.52, 10.19, 10.53], [8.85, 7.85, 3.32], [3.1, 4.5, 7.73], [2.65, 9.4, 11.12], [2.34, 2.3, 5.54], [2.08, 7.89, 6.14], [5.19, 8.9, 1.02], [6.58, 9.47, 3.78], [3.6, 8.93, 3.4], [1.47, 10.78, 5.63], [9.99, 4.98, 6.43], [7.44, 3.02, 5.23], [2.99, 3.84, 2.16], [7.91, 9.77, 0.47], [7.21, 2.0, 7.7], [10.93, 4.79, 1.24], [5.79, 3.32, 1.98], [2.26, 0.73, 2.28], [7.42, 10.86, 6.29], [4.51, 0.59, 9.93], [8.16, 4.23, 0.37], [4.81, 5.58, 4.56], [10.49, 5.97, 3.88], [5.31, 9.19, 9.51], [4.69, 7.99, 5.61], [5.6, 6.25, 10.54], [9.44, 1.75, 0.9], [9.72, 0.26, 4.03], [6.56, 5.93, 2.49], [1.52, 6.74, 2.79], [10.55, 7.68, 1.21], [9.63, 1.54, 9.3], [7.78, 7.91, 6.13], [4.31, 0.52, 4.52], [8.4, 3.76, 2.98], [10.59, 7.44, 7.06], [8.24, 6.97, 0.53], [5.52, 4.78, 6.8], [10.59, 8.67, 4.91], [1.86, 9.79, 8.13]], "Y": [[4.06, 1.93, 2.73], [10.42, 3.33, 10.62], [4.55, 4.86, 0.98], [6.06, 1.42, 5.78], [1.07, 4.43, 3.01], [2.98, 6.93, 4.43], [7.01, 8.15, 2.02], [5.62, 2.23, 9.18], [8.08, 3.96, 7.17], [0.72, 0.43, 3.77], [1.15, 6.47, 0.38], [7.1, 8.95, 8.08], [0.39, 3.34, 6.08], [3.63, 8.54, 7.59], [11.12, 5.77, 8.36], [8.56, 9.73, 4.78], [9.06, 5.66, 2.11], [1.49, 11.06, 9.91]]}}, "density": {"method": "The volume that VASP's r²SCAN+rVV10 gave after the learned potential's quench.", "known_error": "It was 4% from the measured density (root mean square) in 45 oxide glasses and dense films.", "g_per_cm3": 7.24}, "thermal_conductivity": {"method": "Calculated by the harmonic theory of Allen and Feldman, in r²SCAN+rVV10 without spin, by our plane-wave PAW DFT code. That relaxed the cell's atoms again at its volume, to 0.003 eV/Å, and found its force constants by perturbation theory, at 500 eV and Γ. They were interpolated to 4×4×4 wavevectors, with the long-ranged forces of the Born charges. A mode's diffusivity sums its couplings to the others by the heat flux, and we gave that sum's delta function a Gaussian's standard deviation of 1 meV, which is four spacings of the lower half of the modes. The modes have Bose–Einstein statistics, and the structure is frozen at every temperature. Anharmonicity, the long free paths of sound waves, any electrons' heat and a film's interfaces are left out.", "known_error": "It usually reads low, and it failed its check on films. For about 55 bulk oxide glasses at room temperature, it gave a median 0.8 of the measured value, and 0.65 to 1.1 for eight in ten. About a quarter of those were measured as diffusivities, which we multiplied by our own heat capacities. For 19 oxide and nitride films the median was 0.8 too, but that range was 0.5 to 1.6, and it predicted the changes between one laboratory's films no better than assuming none. In–Zn and In–Ga–Zn oxides read 0.45 to 0.75, and no oxide of Hf or Zr could be checked. Other temperatures are nearly unchecked, and the cold values can be much lower still, as Si₃N₄'s was at 100 K.", "at_300_k_w_per_m_k": 0.817, "along_x_y_and_z_at_300_k_w_per_m_k": [0.806, 0.852, 0.792], "by_temperature_w_per_m_k": {"100 K": 0.426, "150 K": 0.579, "200 K": 0.688, "250 K": 0.764, "300 K": 0.817, "400 K": 0.881, "500 K": 0.916, "600 K": 0.937}}, "dielectric_response": {"method": "Perturbation theory in r²SCAN+rVV10 by our DFT code, on a shifted 2×2×2 mesh, with the ions' part from the harmonic modes at Γ. One soft mode can dominate that part in a cell.", "known_error": "These weren't themselves checked against measurements. In 356 oxide cells both constants were a median 2% above those of a method in VASP, whose static constant erred by about 25% against measured oxides. That one was 1.6 to 1.8 times too high for five of nine films with much La or Zr, and only 0.4 to 0.6 of the four highest measured constants, those of Nb₂O₅, SrTa₂O₆, LaLuO₃ and a bismuth borate.", "electronic_dielectric_constant": 4.04, "static_dielectric_constant": 18.9, "mean_born_charges_e": {"Hf": 4.74, "O": -2.45, "Y": 3.83}}, "notes_on_the_results": {"remarks": ["1 of the 6 melts showed Bragg peaks at first, and ended amorphous only when cooled again, faster."]}, "run_times": ["r²SCAN+rVV10 relaxation, perturbation theory with a field and Allen–Feldman sums in our DFT code (102 atoms): 917 s on 16 vCPUs (AMD EPYC)."]}